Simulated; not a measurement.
{"formula": "Ca4GdO(BO3)3", "space_group": "Cm", "property": "the elastic constants, and the bulk, shear and Young's moduli", "method": {"name": "small strains, starting from the crystal as relaxed in rev-vdW-DF2", "program": "VASP 6.6.1", "run_in": "rev-vdW-DF2", "as_run": ["VASP strained the relaxed crystal, in rev-vdW-DF2."], "in_general": "The cell is strained slightly along each independent direction, its atoms are relaxed, and the elastic constants are read from the stresses, in the ground state's own method and magnetic order. The moduli are Hill's means for a dense polycrystal at 0 K. They say how a perfect crystal gives at first, and nothing of when it yields or breaks. Our DFT code, VASP or ABINIT gives the forces and stresses, and our own scripts fit the constants to them. Outside our DFT code they also relax the atoms, and they correct VASP's stress for its cutoff."}, "notes": ["VASP strained the relaxed crystal, in rev-vdW-DF2."], "structure": {"cell": {"a": 8.08, "b": 16.033, "c": 3.547, "beta": 101.17}, "sites": [["Ca", "4b", 0, 0.1127, 0], ["Ca", "4b", 0.1227, 0.3172, 0.3282], ["Gd", "2a", 0.3593, 0, 0.6717], ["B", "2a", 0.7339, 0, 0.3729], ["B", "4b", 0.3095, 0.1945, 0.755], ["O", "2a", 0.1845, 0, 0.0913], ["O", "2a", 0.5589, 0, 0.2735], ["O", "4b", 0.1512, 0.1722, 0.5567], ["O", "4b", 0.32, 0.425, 0.4222], ["O", "4b", 0.3285, 0.2691, 0.9527], ["O", "4b", 0.4479, 0.1427, 0.7515]], "relaxed_in": "rev-vdW-DF2", "starting_structure": "a measured one from the Crystallography Open Database"}, "values": {"bulk_modulus_in_GPa": 103, "shear_modulus_in_GPa": 42, "Young's_modulus_in_GPa": 111}, "notes_on_the_results": {"notes": ["Elastic constants in GPa (atoms relaxed under strains of about 1%, x along a and y in the plane of a and b): C₁₁ = 167, C₁₂ = 66.0, C₁₃ = 81.8, C₂₂ = 171, C₂₃ = 67.2, C₃₃ = 160, C₄₄ = 27.5, C₅₅ = 43.3, C₆₆ = 50.6, C₁₅ = 2.5, C₂₅ = −0.4, C₃₅ = 4.2, C₄₆ = 4.5.", "A polycrystal, by Hill's mean: bulk modulus 103 GPa, shear modulus 41.8 GPa, Young's modulus 111 GPa, Poisson's ratio 0.32."]}, "run_times": {"this_calculation": ["The learned potential PET-OMat, finite-difference Hessian to precondition DFT's relaxation, 9 runs (18 atoms): 13 to 19 s each on 4 vCPUs, summing to 2.4 min.", "VASP, rev-vdW-DF2 relaxation in a fixed cell for the elastic constants, 9 runs (18 atoms, 81 k-points, spin-polarised): from 4.1 min (2 steps) to 23 min (3 steps) on 32 vCPUs, summing to 85 min.", "Together these used 46 vCPU-hours."]}}